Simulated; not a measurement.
{"formula": "Cd3Tl2Sb3", "space_group": "C2/m", "property": "electric field gradients and quadrupole couplings", "method": {"name": "r²SCAN+rVV10", "program": "dft", "known_error": "In our tests on 74 crystals, 83 quadrupole couplings of various elements lay typically 10% from the measured ones, and within 25% four times in five, though small ones can be far off."}, "notes": ["The gradients are for atoms at rest. Vzz is the tensor's principal value of largest size. A coupling is the size of eQVzz/h, for the isotope's tabulated quadrupole moment Q (Stone, IAEA, INDC(NDS)-0833, 2021). A site's number counts its element's sites in the structure's order.", "Spin–orbit coupling is left out, which can move the gradients at and beside Tl and Sb. In our tests it moved some heavy elements' by next to nothing, and Bi's in Bi₂Se₃ by over half.", "We haven't compared a gradient at Tl1 and Tl2 with measurement, so the known error doesn't cover it.", "The remaining notes are on the crystal's structure and ground state.", "The ground state's band edges weren't searched for again with spin–orbit coupling, so its gap with that may be too wide. The ground state's two gaps alone don't show whether spin–orbit coupling has inverted the bands.", "With spin–orbit coupling a gap in r²SCAN+rVV10 is usually too narrow, unless the bands are inverted, so it needn't be nearer the real one than the gap without."], "caution": "Some of these results are doubtful; see the notes after them.", "values": {"sites": {"Cd1": {"Vzz_1e21_V_per_m2": -2.75, "asymmetry": 0.88}, "Cd2": {"Vzz_1e21_V_per_m2": 5.19, "asymmetry": 0.75}, "Cd3": {"Vzz_1e21_V_per_m2": 9.53, "asymmetry": 0.36}, "Tl1": {"Vzz_1e21_V_per_m2": -2.79, "asymmetry": 0.99}, "Tl2": {"Vzz_1e21_V_per_m2": -6.96, "asymmetry": 0.75}, "Sb1": {"Vzz_1e21_V_per_m2": 23.8, "asymmetry": 0.17, "Vzz_axis": "towards a neighbouring Sb", "isotope": "121Sb", "quadrupole_coupling_size_MHz": 313, "highest_NQR_line_MHz": 93.3}, "Sb2": {"Vzz_1e21_V_per_m2": -3.74, "asymmetry": 0.86, "Vzz_axis": "at 20° to its shortest bond (to Cd)", "isotope": "121Sb", "quadrupole_coupling_size_MHz": 49.2, "highest_NQR_line_MHz": 13.3}, "Sb3": {"Vzz_1e21_V_per_m2": -2.04, "asymmetry": 0.65, "Vzz_axis": "along b", "isotope": "121Sb", "quadrupole_coupling_size_MHz": 26.8, "highest_NQR_line_MHz": 7.5}}}, "structure": {"cell": {"a": 17.326, "b": 4.898, "c": 11.945, "beta": 112.95}, "sites": [["Cd", "4i", 0.0542, 0, 0.2746], ["Cd", "4i", 0.366, 0, 0.3383], ["Cd", "4i", 0.3948, 0, 0.9283], ["Tl", "4i", 0.1791, 0, 0.891], ["Tl", "4i", 0.3111, 0, 0.6077], ["Sb", "4i", 0.0876, 0, 0.5299], ["Sb", "4i", 0.19, 0, 0.1862], ["Sb", "4i", 0.4661, 0, 0.186]], "relaxed_in": "r²SCAN+rVV10", "starting_structure": "a calculated one from the Materials Project"}, "ground_state": {"method": "r²SCAN+rVV10", "program": "dft", "energy_above_hull_meV_per_atom": 0, "magnetic_order": "none"}, "notes_on_the_results": {"notes": ["By Löwdin's projections, Sb1's p orbital along the axis of Vzz holds 1.00 electrons, and the two across it 1.44 each on average; Sb2's p orbital along the axis of Vzz holds 1.44 electrons, and the two across it 1.32 each on average; Sb3's p orbital along the axis of Vzz holds 1.41 electrons, and the two across it 1.41 each on average. These counts move charge from anions to cations, so they compare only between sites with like neighbours, and to about 0.03 electron. In our tests such counts followed large changes of a gradient, but not always those of about 10%.", "Where the asymmetry is near 1, Vzz's sign and axis say little.", "The remaining notes are on the crystal's structure and ground state.", "In r²SCAN+rVV10, a gap as narrow as this crystal's is often half the real one, or less."]}, "run_times": {"this_property": ["r²SCAN+rVV10 single point with electric field gradients (16 atoms, 108 k-points): 20 s on 16 vCPUs (AMD EPYC).", "r²SCAN+rVV10 single point (16 atoms, 108 k-points): 25 s on 16 vCPUs (AMD EPYC).", "Together these used 12 vCPU-minutes."]}}